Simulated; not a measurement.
{"material": "amorphous Al₁O₀.₆N₀.₆ on 4H-SiC", "family": "amorphous insulators on GaN and silicon carbide", "design": {"channel": "4H-SiC", "host": "Al", "guest": null, "share": 0.1, "nitrogen": 0.5}, "what": "one periodic stack of amorphous Al₁O₀.₆N₀.₆ and 4H-SiC(0001), with two interfaces", "formula": "Al57C120H24N39O39Si120", "method": "Quenched from the melt with the learned potential PET-MAD, and partly relaxed in r²SCAN with the channel's inner planes held. The barriers use this stack's line-up, HSE06 edges for the channel, and dielectric-dependent PBE0 edges for the vibrating glass. The channel is two mirrored halves, whose backs are capped with hydrogen and face each other across a gap.", "check_against_measurements": {"summary": "Barriers for holes were compared with 18 photoemission values from three groups, mostly of simple oxides on GaN. A change of insulator within one group's values was 0.63 eV off, against 1.03 eV for predicting no change, but among the metal oxides alone it was hardly better than predicting no change. Barriers for electrons failed the same check (1.6 eV off, no better than no change), and oxynitrides, the interface's own dipole and the other properties are unchecked.", "properties": {"barrier for holes": {"bar": "missed, with an error in a change of 0.63 eV, where 0.5 was allowed and predicting no change gives 1.03", "least_change_taken_as_resolved": "0.65 eV"}}, "failed": {"barrier for electrons": "an error in a change of 1.63 eV, against a bar of 0.50 and 1.60 for predicting no change"}}, "known_limit": "Against 12 measured cases on GaN and SiC, ten of this method's conduction edges were within about 0.8 eV, as often high as low. MgO's was about 3 eV too low, and that of an oxide of Al and Ti 1.5 eV too high. So a change in the barrier for electrons between insulators was no better than predicting none.", "caveats": ["By our own rule, a cell is partly crystallised if its cations' strongest Bragg peak is over half a perfect crystal's. Glassy ones have 0.15 to 0.4 of it, and some lie between.", "The hybrid's gaps of these glasses can miss those of real films by about 2 eV either way. Silica's is 9.9 eV against a measured 8.9 (Afanas'ev and Stesmans, 2000), and MgO's barriers on GaN are 2.3 eV for holes and 0.1 for electrons, against a measured 1.2 and 2.8 (Supardan and colleagues, 2019)."], "against_photoemission": "This very pair wasn't compared. In the check's Al₂O₃ on 4H-SiC, the insulator's conduction edge over the channel's valence edge is 0.82 eV below one group's measured value, and the barrier for holes is 0.71 eV above one group's measured value. Nitrogen moves the valence edge, and this design may miss by another amount.", "quench_ps": 13.8, "partly_crystallised": false, "strongest_bragg_peak_of_the_cations": 0.356, "barriers_ev": {"electrons": -0.226, "holes": 1.785}, "r2scan_gap_at_one_k_point_ev": 2.899, "largest_force_left_ev_angstrom": 0.076, "structure_from_learned_potential": {"lattice_angstrom": [[9.228, 5.328, 0.0], [-9.228, 5.328, 0.0], [0.0, 0.0, 44.898]], "sites_fractional": [["Si", 0.9997, 0.5005, 0.609], ["Si", 0.1633, 0.8291, 0.6086], ["Si", 0.9958, 0.9998, 0.6092], ["Si", 0.165, 0.331, 0.6107], ["Si", 0.3308, 0.6618, 0.612], ["Si", 0.3292, 0.162, 0.612], ["Si", 0.4981, 0.5017, 0.6125], ["Si", 0.663, 0.833, 0.6107], ["Si", 0.4963, 0.9989, 0.611], ["Si", 0.666, 0.3324, 0.61], ["Si", 0.8279, 0.669, 0.6102], ["Si", 0.829, 0.1666, 0.6128], ["C", 0.1664, 0.6645, 0.5959], ["C", 0.33, 0.9975, 0.5964], ["C", 0.1649, 0.1643, 0.5964], ["C", 0.3314, 0.4985, 0.5967], ["C", 0.4961, 0.8313, 0.5972], ["C", 0.4975, 0.3318, 0.5979], ["C", 0.6626, 0.6675, 0.5962], ["C", 0.8294, 0.0004, 0.597], ["C", 0.664, 0.1651, 0.5967], ["C", 0.8316, 0.5008, 0.5967], ["C", 0.9983, 0.8335, 0.5961], ["C", 0.9964, 0.3314, 0.5969], ["Si", 0.1672, 0.666, 0.554], ["Si", 0.3331, 1.0, 0.5544], ["Si", 0.1669, 0.1665, 0.5544], ["Si", 0.3333, 0.5001, 0.5548], ["Si", 0.499, 0.8325, 0.5548], ["Si", 0.4992, 0.333, 0.5551], ["Si", 0.6654, 0.6667, 0.5545], ["Si", 0.8324, 0.0003, 0.5546], ["Si", 0.6663, 0.1663, 0.5546], ["Si", 0.8327, 0.4999, 0.5543], ["Si", 0.9998, 0.8336, 0.554], ["Si", 0.9991, 0.3327, 0.5547], ["C", 0.1667, 0.5, 0.5404], ["C", 0.3333, 0.8333, 0.5404], ["C", 0.1667, 1.0, 0.5404], ["C", 0.3333, 0.3333, 0.5404], ["C", 0.5, 0.6667, 0.5404], ["C", 0.5, 0.1667, 0.5404], ["C", 0.6667, 0.5, 0.5404], ["C", 0.8333, 0.8333, 0.5404], ["C", 0.6667, 1.0, 0.5404], ["C", 0.8333, 0.3333, 0.5404], ["C", 0.0, 0.6667, 0.5404], ["C", 0.0, 0.1667, 0.5404], ["Si", 0.1667, 0.5, 0.4982], ["Si", 0.3333, 0.8333, 0.4982], ["Si", 0.1667, 1.0, 0.4982], ["Si", 0.3333, 0.3333, 0.4982], ["Si", 0.5, 0.6667, 0.4982], ["Si", 0.5, 0.1667, 0.4982], ["Si", 0.6667, 0.5, 0.4982], ["Si", 0.8333, 0.8333, 0.4982], ["Si", 0.6667, 1.0, 0.4982], ["Si", 0.8333, 0.3333, 0.4982], ["Si", 0.0, 0.6667, 0.4982], ["Si", 0.0, 0.1667, 0.4982], ["C", 0.1667, 0.6667, 0.4842], ["C", 0.3333, 0.0, 0.4842], ["C", 0.1667, 0.1667, 0.4842], ["C", 0.3333, 0.5, 0.4842], ["C", 0.5, 0.8333, 0.4842], ["C", 0.5, 0.3333, 0.4842], ["C", 0.6667, 0.6667, 0.4842], ["C", 0.8333, 0.0, 0.4842], ["C", 0.6667, 0.1667, 0.4842], ["C", 0.8333, 0.5, 0.4842], ["C", 0.0, 0.8333, 0.4842], ["C", 0.0, 0.3333, 0.4842], ["Si", 0.1667, 0.6667, 0.4421], ["Si", 0.3333, 0.0, 0.4421], ["Si", 0.1667, 0.1667, 0.4421], ["Si", 0.3333, 0.5, 0.4421], ["Si", 0.5, 0.8333, 0.4421], ["Si", 0.5, 0.3333, 0.4421], ["Si", 0.6667, 0.6667, 0.4421], ["Si", 0.8333, 0.0, 0.4421], ["Si", 0.6667, 0.1667, 0.4421], ["Si", 0.8333, 0.5, 0.4421], ["Si", 0.0, 0.8333, 0.4421], ["Si", 0.0, 0.3333, 0.4421], ["C", 1.0, 0.5, 0.4282], ["C", 0.1667, 0.8333, 0.4282], ["C", 0.0, 0.0, 0.4282], ["C", 0.1667, 0.3333, 0.4282], ["C", 0.3333, 0.6667, 0.4282], ["C", 0.3333, 0.1667, 0.4282], ["C", 0.5, 0.5, 0.4282], ["C", 0.6667, 0.8333, 0.4282], ["C", 0.5, 1.0, 0.4282], ["C", 0.6667, 0.3333, 0.4282], ["C", 0.8333, 0.6667, 0.4282], ["C", 0.8333, 0.1667, 0.4282], ["Si", 1.0, 0.5, 0.386], ["Si", 0.1667, 0.8333, 0.386], ["Si", 0.0, 0.0, 0.386], ["Si", 0.1667, 0.3333, 0.386], ["Si", 0.3333, 0.6667, 0.386], ["Si", 0.3333, 0.1667, 0.386], ["Si", 0.5, 0.5, 0.386], ["Si", 0.6667, 0.8333, 0.386], ["Si", 0.5, 1.0, 0.386], ["Si", 0.6667, 0.3333, 0.386], ["Si", 0.8333, 0.6667, 0.386], ["Si", 0.8333, 0.1667, 0.386], ["C", 0.1667, 0.6667, 0.372], ["C", 0.3333, 0.0, 0.372], ["C", 0.1667, 0.1667, 0.372], ["C", 0.3333, 0.5, 0.372], ["C", 0.5, 0.8333, 0.372], ["C", 0.5, 0.3333, 0.372], ["C", 0.6667, 0.6667, 0.372], ["C", 0.8333, 0.0, 0.372], ["C", 0.6667, 0.1667, 0.372], ["C", 0.8333, 0.5, 0.372], ["C", 0.0, 0.8333, 0.372], ["C", 0.0, 0.3333, 0.372], ["H", 0.1667, 0.6667, 0.3482], ["H", 0.3333, 0.0, 0.3482], ["H", 0.1667, 0.1667, 0.3482], ["H", 0.3333, 0.5, 0.3482], ["H", 0.5, 0.8333, 0.3482], ["H", 0.5, 0.3333, 0.3482], ["H", 0.6667, 0.6667, 0.3482], ["H", 0.8333, 0.0, 0.3482], ["H", 0.6667, 0.1667, 0.3482], ["H", 0.8333, 0.5, 0.3482], ["H", 0.0, 0.8333, 0.3482], ["H", 0.0, 0.3333, 0.3482], ["Si", 0.0067, 0.5086, 0.0008], ["Si", 0.1689, 0.8357, 0.9988], ["Si", 0.0066, 0.0126, 0.9971], ["Si", 0.1769, 0.343, 0.9993], ["Si", 0.3418, 0.6754, 0.0012], ["Si", 0.3388, 0.1719, 0.9986], ["Si", 0.5082, 0.5066, 0.001], ["Si", 0.6728, 0.8428, 0.9997], ["Si", 0.5042, 0.0077, 0.0021], ["Si", 0.6735, 0.3414, 0.0002], ["Si", 0.8383, 0.6798, 0.9983], ["Si", 0.8421, 0.1759, 0.9999], ["C", 0.1735, 0.6721, 0.0142], ["C", 0.3357, 0.0036, 0.0138], ["C", 0.1724, 0.1734, 0.0134], ["C", 0.3418, 0.509, 0.0144], ["C", 0.5059, 0.8415, 0.0146], ["C", 0.5055, 0.3386, 0.0141], ["C", 0.6718, 0.6753, 0.0138], ["C", 0.839, 0.0076, 0.0132], ["C", 0.6731, 0.1737, 0.014], ["C", 0.8388, 0.5099, 0.0137], ["C", 0.0048, 0.843, 0.0126], ["C", 0.0071, 0.3412, 0.0139], ["Si", 0.1676, 0.6674, 0.0562], ["Si", 0.333, 0.0005, 0.0559], ["Si", 0.1673, 0.1672, 0.0554], ["Si", 0.3345, 0.501, 0.0562], ["Si", 0.5009, 0.8345, 0.0565], ["Si", 0.5006, 0.334, 0.056], ["Si", 0.6679, 0.6682, 0.0559], ["Si", 0.8349, 0.0013, 0.0556], ["Si", 0.6679, 0.1681, 0.0562], ["Si", 0.834, 0.502, 0.0558], ["Si", 0.0008, 0.8355, 0.0551], ["Si", 0.0011, 0.3344, 0.0559], ["C", 0.1667, 0.5, 0.07], ["C", 0.3333, 0.8333, 0.07], ["C", 0.1667, 1.0, 0.07], ["C", 0.3333, 0.3333, 0.07], ["C", 0.5, 0.6667, 0.07], ["C", 0.5, 0.1667, 0.07], ["C", 0.6667, 0.5, 0.07], ["C", 0.8333, 0.8333, 0.07], ["C", 0.6667, 1.0, 0.07], ["C", 0.8333, 0.3333, 0.07], ["C", 0.0, 0.6667, 0.07], ["C", 0.0, 0.1667, 0.07], ["Si", 0.1667, 0.5, 0.1122], ["Si", 0.3333, 0.8333, 0.1122], ["Si", 0.1667, 1.0, 0.1122], ["Si", 0.3333, 0.3333, 0.1122], ["Si", 0.5, 0.6667, 0.1122], ["Si", 0.5, 0.1667, 0.1122], ["Si", 0.6667, 0.5, 0.1122], ["Si", 0.8333, 0.8333, 0.1122], ["Si", 0.6667, 1.0, 0.1122], ["Si", 0.8333, 0.3333, 0.1122], ["Si", 0.0, 0.6667, 0.1122], ["Si", 0.0, 0.1667, 0.1122], ["C", 0.1667, 0.6667, 0.1262], ["C", 0.3333, 0.0, 0.1262], ["C", 0.1667, 0.1667, 0.1262], ["C", 0.3333, 0.5, 0.1262], ["C", 0.5, 0.8333, 0.1262], ["C", 0.5, 0.3333, 0.1262], ["C", 0.6667, 0.6667, 0.1262], ["C", 0.8333, 0.0, 0.1262], ["C", 0.6667, 0.1667, 0.1262], ["C", 0.8333, 0.5, 0.1262], ["C", 0.0, 0.8333, 0.1262], ["C", 0.0, 0.3333, 0.1262], ["Si", 0.1667, 0.6667, 0.1682], ["Si", 0.3333, 0.0, 0.1682], ["Si", 0.1667, 0.1667, 0.1682], ["Si", 0.3333, 0.5, 0.1682], ["Si", 0.5, 0.8333, 0.1682], ["Si", 0.5, 0.3333, 0.1682], ["Si", 0.6667, 0.6667, 0.1682], ["Si", 0.8333, 0.0, 0.1682], ["Si", 0.6667, 0.1667, 0.1682], ["Si", 0.8333, 0.5, 0.1682], ["Si", 0.0, 0.8333, 0.1682], ["Si", 0.0, 0.3333, 0.1682], ["C", 1.0, 0.5, 0.1821], ["C", 0.1667, 0.8333, 0.1821], ["C", 0.0, 0.0, 0.1821], ["C", 0.1667, 0.3333, 0.1821], ["C", 0.3333, 0.6667, 0.1821], ["C", 0.3333, 0.1667, 0.1821], ["C", 0.5, 0.5, 0.1821], ["C", 0.6667, 0.8333, 0.1821], ["C", 0.5, 1.0, 0.1821], ["C", 0.6667, 0.3333, 0.1821], ["C", 0.8333, 0.6667, 0.1821], ["C", 0.8333, 0.1667, 0.1821], ["Si", 1.0, 0.5, 0.2243], ["Si", 0.1667, 0.8333, 0.2243], ["Si", 0.0, 0.0, 0.2243], ["Si", 0.1667, 0.3333, 0.2243], ["Si", 0.3333, 0.6667, 0.2243], ["Si", 0.3333, 0.1667, 0.2243], ["Si", 0.5, 0.5, 0.2243], ["Si", 0.6667, 0.8333, 0.2243], ["Si", 0.5, 1.0, 0.2243], ["Si", 0.6667, 0.3333, 0.2243], ["Si", 0.8333, 0.6667, 0.2243], ["Si", 0.8333, 0.1667, 0.2243], ["C", 0.1667, 0.6667, 0.2384], ["C", 0.3333, 0.0, 0.2384], ["C", 0.1667, 0.1667, 0.2384], ["C", 0.3333, 0.5, 0.2384], ["C", 0.5, 0.8333, 0.2384], ["C", 0.5, 0.3333, 0.2384], ["C", 0.6667, 0.6667, 0.2384], ["C", 0.8333, 0.0, 0.2384], ["C", 0.6667, 0.1667, 0.2384], ["C", 0.8333, 0.5, 0.2384], ["C", 0.0, 0.8333, 0.2384], ["C", 0.0, 0.3333, 0.2384], ["H", 0.1667, 0.6667, 0.2622], ["H", 0.3333, 0.0, 0.2622], ["H", 0.1667, 0.1667, 0.2622], ["H", 0.3333, 0.5, 0.2622], ["H", 0.5, 0.8333, 0.2622], ["H", 0.5, 0.3333, 0.2622], ["H", 0.6667, 0.6667, 0.2622], ["H", 0.8333, 0.0, 0.2622], ["H", 0.6667, 0.1667, 0.2622], ["H", 0.8333, 0.5, 0.2622], ["H", 0.0, 0.8333, 0.2622], ["H", 0.0, 0.3333, 0.2622], ["N", 0.3251, 0.6614, 0.6516], ["N", 0.7357, 0.6464, 0.8609], ["Al", 0.376, 0.6938, 0.8833], ["Al", 0.1155, 0.7962, 0.8786], ["Al", 0.0471, 0.0649, 0.8814], ["Al", 0.6489, 0.0025, 0.6709], ["Al", 0.5091, 0.1898, 0.6697], ["N", 0.8228, 0.1689, 0.6517], ["Al", 0.8804, 0.5688, 0.7307], ["O", 0.1146, 0.9529, 0.856], ["Al", 0.289, 0.4538, 0.7326], ["Al", 0.8652, 0.9549, 0.7854], ["Al", 0.739, 0.2296, 0.8894], ["N", 0.8987, 0.4209, 0.7522], ["N", 0.5403, 0.8321, 0.7019], ["N", 0.758, 0.1103, 0.7436], ["O", 0.5316, 0.8958, 0.9091], ["N", 0.0263, 0.8533, 0.691], ["O", 0.0791, 0.5585, 0.8024], ["Al", 0.1767, 0.478, 0.6696], ["Al", 0.6502, 0.7221, 0.8344], ["N", 0.149, 0.2157, 0.9076], ["Al", 0.0877, 0.5734, 0.7622], ["N", 0.5466, 0.5924, 0.8037], ["Al", 0.4075, 0.4066, 0.8212], ["O", 0.9383, 0.7168, 0.8045], ["O", 0.664, 0.8537, 0.9633], ["Al", 0.8752, 0.0866, 0.8364], ["O", 0.3701, 0.6855, 0.9634], ["O", 0.8331, 0.9875, 0.6944], ["O", 0.9992, 0.5137, 0.9638], ["O", 0.5058, 0.0079, 0.9642], ["Al", 0.7104, 0.9219, 0.7256], ["Al", 0.5515, 0.575, 0.8831], ["O", 0.8832, 0.2702, 0.9132], ["N", 0.01, 0.0345, 0.9583], ["O", 0.6617, 0.8403, 0.6484], ["O", 0.5065, 0.3398, 0.6895], ["N", 0.5528, 0.7495, 0.8651], ["O", 0.0245, 0.9785, 0.7668], ["O", 0.2541, 0.4438, 0.8058], ["O", 0.7255, 0.827, 0.759], ["N", 0.7213, 0.0946, 0.8609], ["N", 0.3843, 0.5552, 0.908], ["Al", 0.9988, 0.678, 0.942], ["Al", 0.3577, 0.1289, 0.7726], ["N", 0.1477, 0.1698, 0.6953], ["Al", 0.2591, 0.3869, 0.8841], ["Al", 0.6639, 0.517, 0.6746], ["N", 0.8337, 0.6848, 0.9593], ["O", 0.5172, 0.5135, 0.9635], ["Al", 0.8983, 0.2865, 0.7277], ["Al", 0.4233, 0.9107, 0.7921], ["Al", 0.1311, 0.1136, 0.7335], ["Al", 0.6774, 0.5069, 0.9441], ["Al", 0.279, 0.0646, 0.8299], ["O", 0.3244, 0.4878, 0.6946], ["Al", 0.8202, 0.5543, 0.8819], ["Al", 0.34, 0.3324, 0.6712], ["N", 0.4886, 0.9974, 0.6497], ["Al", 0.7113, 0.3788, 0.7714], ["O", 0.4505, 0.9203, 0.7522], ["Al", 0.9454, 0.1479, 0.9305], ["O", 0.7382, 0.5473, 0.7562], ["O", 0.989, 0.9998, 0.6466], ["O", 0.004, 0.5102, 0.6468], ["N", 0.5464, 0.1667, 0.907], ["Al", 0.8556, 0.3638, 0.6696], ["Al", 0.1379, 0.2511, 0.7931], ["Al", 0.781, 0.1822, 0.784], ["Al", 0.9765, 0.6803, 0.6677], ["N", 0.2702, 0.9501, 0.7967], ["O", 0.3719, 0.7309, 0.8058], ["Al", 0.916, 0.869, 0.9327], ["N", 0.8612, 0.9739, 0.904], ["N", 0.4193, 0.3921, 0.8622], ["Al", 0.517, 0.8593, 0.9477], ["Al", 0.2004, 0.1908, 0.9457], ["N", 0.0206, 0.8054, 0.9108], ["Al", 0.2214, 0.5779, 0.825], ["N", 0.9851, 0.639, 0.8565], ["O", 0.2345, 0.537, 0.8618], ["O", 0.6057, 0.4711, 0.9075], ["N", 0.0015, 0.3485, 0.6942], ["N", 0.8274, 0.6793, 0.6475], ["Al", 0.5078, 0.1702, 0.9463], ["Al", 0.8551, 0.3636, 0.9439], ["Al", 0.9104, 0.7756, 0.8409], ["O", 0.1535, 0.8055, 0.9636], ["Al", 0.1508, 0.8616, 0.7196], ["Al", 0.6344, 0.1795, 0.8328], ["N", 0.1631, 0.3249, 0.6483], ["Al", 0.0784, 0.8422, 0.7797], ["N", 0.348, 0.1695, 0.9607], ["N", 0.9302, 0.154, 0.7967], ["N", 0.295, 0.2177, 0.8037], ["O", 0.1608, 0.812, 0.6461], ["O", 0.4606, 0.5358, 0.7505], ["N", 0.4503, 0.1213, 0.8511], ["Al", 0.3574, 0.517, 0.9471], ["Al", 0.3807, 0.7759, 0.7259], ["Al", 0.836, 0.8314, 0.674], ["N", 0.2659, 0.6033, 0.7493], ["O", 0.8635, 0.5115, 0.9192], ["N", 0.8422, 0.5172, 0.6917], ["O", 0.2989, 0.8224, 0.8804], ["N", 0.6756, 0.3395, 0.9613], ["N", 0.3243, 0.1524, 0.6509], ["Al", 0.5774, 0.1024, 0.7358], ["O", 0.6747, 0.3293, 0.6477], ["Al", 0.4551, 0.0035, 0.8835], ["O", 0.1712, 0.2819, 0.7525], ["Al", 0.5138, 0.6723, 0.6739], ["Al", 0.6849, 0.9219, 0.8842], ["Al", 0.3271, 0.8294, 0.6631], ["Al", 0.9976, 0.1858, 0.6734], ["Al", 0.6367, 0.6285, 0.7656], ["N", 0.8263, 0.8917, 0.8249], ["O", 0.2512, 0.0417, 0.7383], ["O", 0.6772, 0.6792, 0.6934], ["N", 0.2005, 0.3547, 0.962], ["Al", 0.9216, 0.5403, 0.8205], ["O", 0.2717, 0.8166, 0.7012], ["O", 0.8538, 0.1971, 0.9631], ["Al", 0.3912, 0.6008, 0.7816], ["N", 0.5452, 0.2194, 0.7604], ["O", 0.6048, 0.1357, 0.6968], ["O", 0.0477, 0.1752, 0.8521], ["Al", 0.5229, 0.2971, 0.8786], ["O", 0.6065, 0.0475, 0.8032], ["O", 0.7176, 0.3619, 0.8686], ["N", 0.4998, 0.5088, 0.6502], ["N", 0.0574, 0.7219, 0.748], ["Al", 0.1424, 0.0308, 0.6701], ["N", 0.7681, 0.3432, 0.8087]]}, "structure_after_r2scan": {"lattice_angstrom": [[9.228, 5.328, 0.0], [-9.228, 5.328, 0.0], [0.0, 0.0, 44.898]], "sites_fractional": [["Si", 0.9979, 0.4979, 0.609], ["Si", 0.1621, 0.8265, 0.6086], ["Si", 0.9947, 0.997, 0.6091], ["Si", 0.1635, 0.3282, 0.6107], ["Si", 0.329, 0.6584, 0.6118], ["Si", 0.3274, 0.1587, 0.6119], ["Si", 0.4968, 0.4984, 0.6123], ["Si", 0.6619, 0.8298, 0.6104], ["Si", 0.4947, 0.9957, 0.6111], ["Si", 0.6642, 0.3293, 0.6098], ["Si", 0.8267, 0.6658, 0.6101], ["Si", 0.8277, 0.1636, 0.6126], ["C", 0.1647, 0.662, 0.5959], ["C", 0.329, 0.9949, 0.5965], ["C", 0.1634, 0.1619, 0.5964], ["C", 0.3302, 0.4956, 0.5966], ["C", 0.4951, 0.8287, 0.5973], ["C", 0.4962, 0.3292, 0.5978], ["C", 0.6615, 0.6646, 0.5961], ["C", 0.8285, 0.9976, 0.597], ["C", 0.6625, 0.1624, 0.5968], ["C", 0.8301, 0.4979, 0.5966], ["C", 0.9973, 0.831, 0.5962], ["C", 0.9954, 0.3293, 0.597], ["Si", 0.1669, 0.6656, 0.554], ["Si", 0.3328, 0.9995, 0.5544], ["Si", 0.1666, 0.166, 0.5545], ["Si", 0.3331, 0.4997, 0.5548], ["Si", 0.4989, 0.832, 0.5548], ["Si", 0.499, 0.3325, 0.555], ["Si", 0.6653, 0.6662, 0.5544], ["Si", 0.8323, 0.9999, 0.5546], ["Si", 0.6661, 0.1657, 0.5546], ["Si", 0.8325, 0.4995, 0.5543], ["Si", 0.9997, 0.8332, 0.5541], ["Si", 0.9989, 0.3323, 0.5547], ["C", 0.1667, 0.5, 0.5404], ["C", 0.3333, 0.8333, 0.5404], ["C", 0.1667, 1.0, 0.5404], ["C", 0.3333, 0.3333, 0.5404], ["C", 0.5, 0.6667, 0.5404], ["C", 0.5, 0.1667, 0.5404], ["C", 0.6667, 0.5, 0.5404], ["C", 0.8333, 0.8333, 0.5404], ["C", 0.6667, 1.0, 0.5404], ["C", 0.8333, 0.3333, 0.5404], ["C", 0.0, 0.6667, 0.5404], ["C", 0.0, 0.1667, 0.5404], ["Si", 0.1667, 0.5, 0.4982], ["Si", 0.3333, 0.8333, 0.4982], ["Si", 0.1667, 1.0, 0.4982], ["Si", 0.3333, 0.3333, 0.4982], ["Si", 0.5, 0.6667, 0.4982], ["Si", 0.5, 0.1667, 0.4982], ["Si", 0.6667, 0.5, 0.4982], ["Si", 0.8333, 0.8333, 0.4982], ["Si", 0.6667, 1.0, 0.4982], ["Si", 0.8333, 0.3333, 0.4982], ["Si", 0.0, 0.6667, 0.4982], ["Si", 0.0, 0.1667, 0.4982], ["C", 0.1667, 0.6667, 0.4842], ["C", 0.3333, 0.0, 0.4842], ["C", 0.1667, 0.1667, 0.4842], ["C", 0.3333, 0.5, 0.4842], ["C", 0.5, 0.8333, 0.4842], ["C", 0.5, 0.3333, 0.4842], ["C", 0.6667, 0.6667, 0.4842], ["C", 0.8333, 0.0, 0.4842], ["C", 0.6667, 0.1667, 0.4842], ["C", 0.8333, 0.5, 0.4842], ["C", 0.0, 0.8333, 0.4842], ["C", 0.0, 0.3333, 0.4842], ["Si", 0.1667, 0.6667, 0.4421], ["Si", 0.3333, 0.0, 0.4421], ["Si", 0.1667, 0.1667, 0.4421], ["Si", 0.3333, 0.5, 0.4421], ["Si", 0.5, 0.8333, 0.4421], ["Si", 0.5, 0.3333, 0.4421], ["Si", 0.6667, 0.6667, 0.4421], ["Si", 0.8333, 0.0, 0.4421], ["Si", 0.6667, 0.1667, 0.4421], ["Si", 0.8333, 0.5, 0.4421], ["Si", 0.0, 0.8333, 0.4421], ["Si", 0.0, 0.3333, 0.4421], ["C", 1.0, 0.5, 0.4282], ["C", 0.1667, 0.8333, 0.4282], ["C", 0.0, 0.0, 0.4282], ["C", 0.1667, 0.3333, 0.4282], ["C", 0.3333, 0.6667, 0.4282], ["C", 0.3333, 0.1667, 0.4282], ["C", 0.5, 0.5, 0.4282], ["C", 0.6667, 0.8333, 0.4282], ["C", 0.5, 1.0, 0.4282], ["C", 0.6667, 0.3333, 0.4282], ["C", 0.8333, 0.6667, 0.4282], ["C", 0.8333, 0.1667, 0.4282], ["Si", 1.0, 0.5, 0.386], ["Si", 0.1667, 0.8333, 0.386], ["Si", 0.0, 0.0, 0.386], ["Si", 0.1667, 0.3333, 0.386], ["Si", 0.3333, 0.6667, 0.386], ["Si", 0.3333, 0.1667, 0.386], ["Si", 0.5, 0.5, 0.386], ["Si", 0.6667, 0.8333, 0.386], ["Si", 0.5, 1.0, 0.386], ["Si", 0.6667, 0.3333, 0.386], ["Si", 0.8333, 0.6667, 0.386], ["Si", 0.8333, 0.1667, 0.386], ["C", 0.1667, 0.6667, 0.372], ["C", 0.3333, 0.0, 0.372], ["C", 0.1667, 0.1667, 0.372], ["C", 0.3333, 0.5, 0.372], ["C", 0.5, 0.8333, 0.372], ["C", 0.5, 0.3333, 0.372], ["C", 0.6667, 0.6667, 0.372], ["C", 0.8333, 0.0, 0.372], ["C", 0.6667, 0.1667, 0.372], ["C", 0.8333, 0.5, 0.372], ["C", 0.0, 0.8333, 0.372], ["C", 0.0, 0.3333, 0.372], ["H", 0.1667, 0.6667, 0.3482], ["H", 0.3333, 0.0, 0.3482], ["H", 0.1667, 0.1667, 0.3482], ["H", 0.3333, 0.5, 0.3482], ["H", 0.5, 0.8333, 0.3482], ["H", 0.5, 0.3333, 0.3482], ["H", 0.6667, 0.6667, 0.3482], ["H", 0.8333, 0.0, 0.3482], ["H", 0.6667, 0.1667, 0.3482], ["H", 0.8333, 0.5, 0.3482], ["H", 0.0, 0.8333, 0.3482], ["H", 0.0, 0.3333, 0.3482], ["Si", 0.0043, 0.5047, 0.0008], ["Si", 0.1666, 0.8318, 0.9989], ["Si", 0.0036, 0.0083, 0.9974], ["Si", 0.174, 0.339, 0.9991], ["Si", 0.339, 0.6712, 0.0011], ["Si", 0.3368, 0.1684, 0.9986], ["Si", 0.5064, 0.5036, 0.0009], ["Si", 0.6705, 0.8395, 0.9997], ["Si", 0.5019, 0.0038, 0.0021], ["Si", 0.6711, 0.3373, 0.0001], ["Si", 0.8362, 0.6756, 0.9982], ["Si", 0.8397, 0.1723, 0.0001], ["C", 0.1713, 0.6685, 0.0141], ["C", 0.3338, 0.0004, 0.0136], ["C", 0.1702, 0.1699, 0.0133], ["C", 0.3397, 0.5054, 0.0141], ["C", 0.5034, 0.8378, 0.0144], ["C", 0.5037, 0.3358, 0.0139], ["C", 0.6702, 0.6723, 0.0136], ["C", 0.8367, 0.0044, 0.0133], ["C", 0.6709, 0.1702, 0.0139], ["C", 0.8367, 0.5065, 0.0134], ["C", 0.0029, 0.8396, 0.0126], ["C", 0.005, 0.3381, 0.0138], ["Si", 0.1674, 0.6668, 0.0562], ["Si", 0.3325, 0.9998, 0.0558], ["Si", 0.167, 0.1667, 0.0554], ["Si", 0.3342, 0.5006, 0.0562], ["Si", 0.5004, 0.8339, 0.0565], ["Si", 0.5004, 0.3336, 0.0559], ["Si", 0.6677, 0.6679, 0.0559], ["Si", 0.8343, 0.0007, 0.0557], ["Si", 0.6676, 0.1675, 0.0562], ["Si", 0.8336, 0.5014, 0.0557], ["Si", 0.0004, 0.8348, 0.0552], ["Si", 0.001, 0.334, 0.0559], ["C", 0.1667, 0.5, 0.07], ["C", 0.3333, 0.8333, 0.07], ["C", 0.1667, 1.0, 0.07], ["C", 0.3333, 0.3333, 0.07], ["C", 0.5, 0.6667, 0.07], ["C", 0.5, 0.1667, 0.07], ["C", 0.6667, 0.5, 0.07], ["C", 0.8333, 0.8333, 0.07], ["C", 0.6667, 1.0, 0.07], ["C", 0.8333, 0.3333, 0.07], ["C", 0.0, 0.6667, 0.07], ["C", 0.0, 0.1667, 0.07], ["Si", 0.1667, 0.5, 0.1122], ["Si", 0.3333, 0.8333, 0.1122], ["Si", 0.1667, 1.0, 0.1122], ["Si", 0.3333, 0.3333, 0.1122], ["Si", 0.5, 0.6667, 0.1122], ["Si", 0.5, 0.1667, 0.1122], ["Si", 0.6667, 0.5, 0.1122], ["Si", 0.8333, 0.8333, 0.1122], ["Si", 0.6667, 1.0, 0.1122], ["Si", 0.8333, 0.3333, 0.1122], ["Si", 0.0, 0.6667, 0.1122], ["Si", 0.0, 0.1667, 0.1122], ["C", 0.1667, 0.6667, 0.1262], ["C", 0.3333, 0.0, 0.1262], ["C", 0.1667, 0.1667, 0.1262], ["C", 0.3333, 0.5, 0.1262], ["C", 0.5, 0.8333, 0.1262], ["C", 0.5, 0.3333, 0.1262], ["C", 0.6667, 0.6667, 0.1262], ["C", 0.8333, 0.0, 0.1262], ["C", 0.6667, 0.1667, 0.1262], ["C", 0.8333, 0.5, 0.1262], ["C", 0.0, 0.8333, 0.1262], ["C", 0.0, 0.3333, 0.1262], ["Si", 0.1667, 0.6667, 0.1682], ["Si", 0.3333, 0.0, 0.1682], ["Si", 0.1667, 0.1667, 0.1682], ["Si", 0.3333, 0.5, 0.1682], ["Si", 0.5, 0.8333, 0.1682], ["Si", 0.5, 0.3333, 0.1682], ["Si", 0.6667, 0.6667, 0.1682], ["Si", 0.8333, 0.0, 0.1682], ["Si", 0.6667, 0.1667, 0.1682], ["Si", 0.8333, 0.5, 0.1682], ["Si", 0.0, 0.8333, 0.1682], ["Si", 0.0, 0.3333, 0.1682], ["C", 1.0, 0.5, 0.1821], ["C", 0.1667, 0.8333, 0.1821], ["C", 0.0, 0.0, 0.1821], ["C", 0.1667, 0.3333, 0.1821], ["C", 0.3333, 0.6667, 0.1821], ["C", 0.3333, 0.1667, 0.1821], ["C", 0.5, 0.5, 0.1821], ["C", 0.6667, 0.8333, 0.1821], ["C", 0.5, 1.0, 0.1821], ["C", 0.6667, 0.3333, 0.1821], ["C", 0.8333, 0.6667, 0.1821], ["C", 0.8333, 0.1667, 0.1821], ["Si", 1.0, 0.5, 0.2243], ["Si", 0.1667, 0.8333, 0.2243], ["Si", 0.0, 0.0, 0.2243], ["Si", 0.1667, 0.3333, 0.2243], ["Si", 0.3333, 0.6667, 0.2243], ["Si", 0.3333, 0.1667, 0.2243], ["Si", 0.5, 0.5, 0.2243], ["Si", 0.6667, 0.8333, 0.2243], ["Si", 0.5, 1.0, 0.2243], ["Si", 0.6667, 0.3333, 0.2243], ["Si", 0.8333, 0.6667, 0.2243], ["Si", 0.8333, 0.1667, 0.2243], ["C", 0.1667, 0.6667, 0.2384], ["C", 0.3333, 0.0, 0.2384], ["C", 0.1667, 0.1667, 0.2384], ["C", 0.3333, 0.5, 0.2384], ["C", 0.5, 0.8333, 0.2384], ["C", 0.5, 0.3333, 0.2384], ["C", 0.6667, 0.6667, 0.2384], ["C", 0.8333, 0.0, 0.2384], ["C", 0.6667, 0.1667, 0.2384], ["C", 0.8333, 0.5, 0.2384], ["C", 0.0, 0.8333, 0.2384], ["C", 0.0, 0.3333, 0.2384], ["H", 0.1667, 0.6667, 0.2622], ["H", 0.3333, 0.0, 0.2622], ["H", 0.1667, 0.1667, 0.2622], ["H", 0.3333, 0.5, 0.2622], ["H", 0.5, 0.8333, 0.2622], ["H", 0.5, 0.3333, 0.2622], ["H", 0.6667, 0.6667, 0.2622], ["H", 0.8333, 0.0, 0.2622], ["H", 0.6667, 0.1667, 0.2622], ["H", 0.8333, 0.5, 0.2622], ["H", 0.0, 0.8333, 0.2622], ["H", 0.0, 0.3333, 0.2622], ["N", 0.3231, 0.6557, 0.6516], ["N", 0.7256, 0.6281, 0.86], ["Al", 0.3668, 0.6759, 0.883], ["Al", 0.1055, 0.7797, 0.8786], ["Al", 0.0383, 0.0476, 0.8821], ["Al", 0.649, 0.9958, 0.6707], ["Al", 0.5072, 0.1836, 0.6697], ["N", 0.8217, 0.1644, 0.6516], ["Al", 0.8707, 0.5546, 0.7308], ["O", 0.1041, 0.9327, 0.8551], ["Al", 0.2792, 0.4373, 0.7322], ["Al", 0.8559, 0.9379, 0.7851], ["Al", 0.7292, 0.212, 0.8894], ["N", 0.888, 0.4061, 0.7518], ["N", 0.5326, 0.8212, 0.7016], ["N", 0.7504, 0.0946, 0.7436], ["O", 0.5242, 0.8853, 0.9091], ["N", 0.0217, 0.8457, 0.691], ["O", 0.0682, 0.5391, 0.8027], ["Al", 0.1745, 0.4729, 0.6696], ["Al", 0.6413, 0.7062, 0.8342], ["N", 0.1426, 0.202, 0.9075], ["Al", 0.0776, 0.5568, 0.7623], ["N", 0.5366, 0.5747, 0.8037], ["Al", 0.3981, 0.3888, 0.8211], ["O", 0.9304, 0.6989, 0.8045], ["O", 0.6609, 0.8492, 0.9632], ["Al", 0.8664, 0.0684, 0.8364], ["O", 0.3666, 0.6792, 0.963], ["O", 0.8252, 0.9779, 0.6941], ["O", 0.9957, 0.5073, 0.9635], ["O", 0.5024, 0.0021, 0.9641], ["Al", 0.7026, 0.9068, 0.7252], ["Al", 0.545, 0.5605, 0.8828], ["O", 0.8746, 0.258, 0.913], ["N", 0.0049, 0.0279, 0.9584], ["O", 0.66, 0.8347, 0.6482], ["O", 0.5034, 0.3332, 0.6893], ["N", 0.5453, 0.7346, 0.8652], ["O", 0.0155, 0.9624, 0.7666], ["O", 0.2452, 0.4258, 0.8057], ["O", 0.7159, 0.8102, 0.7587], ["N", 0.7147, 0.0784, 0.8607], ["N", 0.3781, 0.5404, 0.9078], ["Al", 0.9968, 0.672, 0.9419], ["Al", 0.3489, 0.1117, 0.7725], ["N", 0.1431, 0.1616, 0.6955], ["Al", 0.2538, 0.3718, 0.8845], ["Al", 0.6604, 0.5101, 0.6742], ["N", 0.8308, 0.6783, 0.9589], ["O", 0.515, 0.509, 0.9632], ["Al", 0.889, 0.2723, 0.7272], ["Al", 0.4143, 0.8932, 0.7921], ["Al", 0.1227, 0.0992, 0.7333], ["Al", 0.6733, 0.5004, 0.9442], ["Al", 0.2693, 0.0455, 0.8297], ["O", 0.321, 0.4808, 0.6946], ["Al", 0.806, 0.534, 0.8816], ["Al", 0.3373, 0.3266, 0.6709], ["N", 0.4868, 0.9923, 0.6499], ["Al", 0.7021, 0.3617, 0.7714], ["O", 0.4425, 0.9039, 0.7523], ["Al", 0.9369, 0.1363, 0.931], ["O", 0.7272, 0.53, 0.7563], ["O", 0.987, 0.9957, 0.6468], ["O", 0.0005, 0.5054, 0.647], ["N", 0.5361, 0.1524, 0.9068], ["Al", 0.8518, 0.3567, 0.6695], ["Al", 0.1286, 0.2323, 0.7931], ["Al", 0.7709, 0.1634, 0.7841], ["Al", 0.9725, 0.6724, 0.6678], ["N", 0.2615, 0.9326, 0.7963], ["O", 0.3612, 0.7126, 0.8057], ["Al", 0.9127, 0.8614, 0.9334], ["N", 0.8528, 0.9599, 0.9045], ["N", 0.4122, 0.3754, 0.8623], ["Al", 0.5127, 0.8529, 0.948], ["Al", 0.1944, 0.1828, 0.9461], ["N", 0.0222, 0.8042, 0.9111], ["Al", 0.2115, 0.5587, 0.8249], ["N", 0.9732, 0.6221, 0.8569], ["O", 0.2262, 0.5186, 0.8616], ["O", 0.6058, 0.4631, 0.9072], ["N", 0.9977, 0.3414, 0.6943], ["N", 0.8243, 0.6735, 0.6476], ["Al", 0.5026, 0.1628, 0.9462], ["Al", 0.8518, 0.3568, 0.9437], ["Al", 0.9011, 0.7578, 0.8406], ["O", 0.15, 0.7997, 0.9636], ["Al", 0.1424, 0.8471, 0.7197], ["Al", 0.6254, 0.1603, 0.833], ["N", 0.1618, 0.3205, 0.6484], ["Al", 0.0693, 0.8256, 0.7799], ["N", 0.3443, 0.1645, 0.9605], ["N", 0.9212, 0.1366, 0.7967], ["N", 0.2864, 0.1997, 0.8037], ["O", 0.1598, 0.8084, 0.6462], ["O", 0.4503, 0.5184, 0.7504], ["N", 0.4407, 0.1022, 0.8511], ["Al", 0.3534, 0.5095, 0.9472], ["Al", 0.372, 0.7598, 0.7259], ["Al", 0.831, 0.8241, 0.6736], ["N", 0.2558, 0.5865, 0.7492], ["O", 0.8633, 0.5052, 0.9186], ["N", 0.8371, 0.5086, 0.6916], ["O", 0.289, 0.8035, 0.8802], ["N", 0.6719, 0.3332, 0.9609], ["N", 0.3214, 0.1472, 0.6509], ["Al", 0.5697, 0.0864, 0.7357], ["O", 0.6717, 0.3242, 0.6476], ["Al", 0.4428, 0.9856, 0.8843], ["O", 0.1627, 0.2658, 0.7526], ["Al", 0.5089, 0.6641, 0.6738], ["Al", 0.6765, 0.9071, 0.8845], ["Al", 0.325, 0.8235, 0.6635], ["Al", 0.9959, 0.1795, 0.6729], ["Al", 0.6259, 0.6112, 0.7656], ["N", 0.8169, 0.874, 0.8245], ["O", 0.2424, 0.0271, 0.7381], ["O", 0.6736, 0.6722, 0.6933], ["N", 0.1962, 0.3479, 0.9617], ["Al", 0.9112, 0.5218, 0.8209], ["O", 0.2642, 0.8032, 0.7014], ["O", 0.8508, 0.1916, 0.9632], ["Al", 0.381, 0.5827, 0.7815], ["N", 0.5367, 0.2018, 0.7606], ["O", 0.6038, 0.1307, 0.6971], ["O", 0.038, 0.1534, 0.8521], ["Al", 0.5125, 0.2786, 0.8781], ["O", 0.597, 0.0285, 0.8034], ["O", 0.7067, 0.3427, 0.8683], ["N", 0.4977, 0.5034, 0.6502], ["N", 0.0484, 0.7064, 0.7479], ["Al", 0.1398, 0.0237, 0.6703], ["N", 0.7584, 0.3238, 0.8086]]}, "definitions": "The barrier for holes is the channel's valence edge less the insulator's, and that for electrons is the insulator's conduction edge less the channel's. By our own rule, the glass's valence edge passes over one filled level for every 20 anions, which in oxides usually puts it 0.2 to 0.7 eV under the highest, and with nitrogen can put it further. Its conduction edge passes over up to as many empty levels that are spread over fewer than ten atoms.", "run_times": ["r²SCAN and HSE06 on the channel's crystal (8 atoms): 8 s on 16 vCPUs (Intel Xeon).", "melt, quench and vibrations of the glass with PET-MAD, 6 runs (132 atoms): 2,852 to 2,933 s each on 4 vCPUs (AMD EPYC).", "r²SCAN relaxation of the glass in the DFT code, 6 runs (132 atoms): 133 to 817 s each on 16 vCPUs (AMD EPYC, Intel Xeon).", "levels of the glass in the DFT code, once with HSE06 and twice with dielectric-dependent PBE0, 6 runs (132 atoms): 118 to 254 s each on 16 vCPUs (AMD EPYC, Intel Xeon).", "melt and quench of the insulator on the channel with PET-MAD, 10 runs (303 atoms): 832 to 2,089 s each on 16 vCPUs (AMD EPYC, Intel Xeon).", "r²SCAN relaxation of the stack in the DFT code, 10 runs (399 atoms): 154 to 648 s each on 16 vCPUs (AMD EPYC, Intel Xeon)."]}